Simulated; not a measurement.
{"formula": "KAu2O4", "space_group": "I4_1/a", "property": "electric field gradients and quadrupole couplings", "method": {"name": "r²SCAN", "program": "dft", "known_error": "These runs use the DFT code's usual PAW data, as the ground state did."}, "notes": ["The gradients are for atoms at rest. Vzz is the tensor's principal value of largest size. A coupling is the size of eQVzz/h, for the isotope's tabulated quadrupole moment Q (Stone, IAEA, INDC(NDS)-0833, 2021).", "Spin–orbit coupling is left out, which can move the gradients at and beside Au. In our tests it moved some heavy elements' by next to nothing, and Bi's in Bi₂Se₃ by over half.", "The gradients are those of the magnetic state, whose order, uneven filling of the orbitals or slight distortion can give a site a gradient or an asymmetry that the structure's symmetry forbids. Where it makes a site's atoms differ, the largest is given. An NQR line leaves out the hyperfine field of that order, which would split it.", "The remaining notes are on the crystal's structure and ground state.", "Without a U, r²SCAN can turn an insulating oxide or halide with moments into a metal.", "r²SCAN can give a metal moments that are too large, or that the real one lacks, and can choose the wrong order."], "caution": "Some of these results are doubtful; see the notes after them.", "values": {"sites": {"K": {"Vzz_1e21_V_per_m2": 0.22, "asymmetry": 0.0, "isotope": "39K", "quadrupole_coupling_size_MHz": 0.328, "highest_NQR_line_MHz": 0.164}, "Au": {"Vzz_1e21_V_per_m2": 16.2, "asymmetry": 0.33, "Vzz_axis": "at 85° to its shortest bond (to O)", "isotope": "197Au", "quadrupole_coupling_size_MHz": 214, "highest_NQR_line_MHz": 109}, "O": {"Vzz_1e21_V_per_m2": 11.1, "asymmetry": 0.6, "isotope": "17O", "quadrupole_coupling_size_MHz": 6.87, "highest_NQR_line_MHz": 1.94}}}, "structure": {"origin_choice": 2, "cell": {"a": 6.518, "c": 10.119}, "sites": [["K", "4a", 0, 0.25, 0.125], ["Au", "8d", 0, 0, 0.5], ["O", "16f", 0.147, 0.0056, 0.3298]], "relaxed_in": "r²SCAN", "starting_structure": "a calculated one from the Alexandria database"}, "ground_state": {"method": "r²SCAN", "program": "dft", "energy_above_hull_meV_per_atom": 0, "magnetic_order": "ferromagnetic", "kind_of_order_is_decided_in_this_method": false}, "notes_on_the_results": {"notes": ["By Löwdin's projections in the DFT code, Au's d orbitals hold 8.89 electrons, and dxy + dx²−y² − (dxz + dyz)/2 − dz² is −0.69, with z along the axis of Vzz. These counts move charge from anions to cations, so they compare only between sites with like neighbours, and to about 0.03 electron. A positive imbalance makes Vzz more positive, but uneven p orbitals, which aren't counted, often outweigh it.", "The gradient at Au is less sure than the known error says. Those of linear gold(I) were 11 to 38% too small, and those of square-planar gold(III) up to 1.9 mm/s off, most of all where the measured one is near zero.", "At K and O, a coarser mesh of k-points may change the gradient by up to a quarter, or by 0.04 × 10²¹ V/m² where it is small.", "The remaining notes are on the crystal's structure and ground state.", "The magnetic order is undecided, since the lowest states are too close to rank with confidence."]}, "run_times": {"this_property": ["r²SCAN single point with electric field gradients (14 atoms, 10×10×10 k-mesh, spin-polarised): 29 s on 16 vCPUs (Intel Xeon).", "r²SCAN single point with electric field gradients on a coarser k-mesh as a check (14 atoms, 432 k-points, spin-polarised): 76 s on 4 vCPUs (Intel Xeon).", "r²SCAN single point (14 atoms, 432 k-points, spin-polarised): 39 s on 16 vCPUs (Intel Xeon).", "Together these used 23 vCPU-minutes."]}}